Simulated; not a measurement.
{"formula": "LaScNi2As2", "space_group": "P-3m1", "property": "optical response and colour of a metal", "method": {"name": "r²SCAN", "program": "dft", "known_error": "In our tests on 21 metals, its reflectance near 633 nm missed the measured one by 4 percentage points in the median, but by 19 to 28 in copper, TiN and AuAl₂, and in an earlier test by 38 in VN."}, "notes": ["The spectrum is that of independent particles, without local fields or spin–orbit coupling. The free electrons' damping isn't calculated, but taken as 0.1 eV. The transitions between bands are smeared by 0.1 eV, and their lifetimes, which would smooth peaks and dips, are left out.", "A reflectance is a flat surface's at normal incidence, and the colour is that of its mirror reflection in daylight. They and ε are means over polarisations. The film is free-standing and has that mean ε, and the sunlight is AM1.5G. The sphere is far smaller than the wavelength, and a value for a range is a mean over photon energy.", "r²SCAN misplaces the f levels of La, so the transitions from or to them are unreliable.", "The lowest plasmon is taken as the first energy at which ε₁ rises through zero with an ε₂ under 2, or under 5 if that zero is sharp. The strongest peak of energy loss can lie far higher. Over 8 eV ε₁ often grazes zero, so the plasmon can be many eV wide, and another zero could have counted. Its energy hasn't been tested against measurement."], "structure": {"cell": {"a": 4.08, "c": 7.477}, "sites": [["La", "1a", 0, 0, 0], ["Sc", "1b", 0, 0, 0.5], ["Ni", "2d", "1/3", "2/3", 0.2965], ["As", "2d", "1/3", "2/3", 0.7238]], "relaxed_in": "r²SCAN", "starting_structure": "a calculated one from the Alexandria database"}, "values": {"unscreened_plasma_energy_of_free_electrons_eV": 2.57, "polarisation_of_plasmon_and_onset": "none, as they are those of the mean ε", "lowest_plasmon_eV": 15.09, "interband_onset_eV": null, "reflectance_percent": {"450 nm": 45, "550 nm": 48, "633 nm": 45, "650 nm": 45}, "permittivity_at_633_nm": {"ε1": 9.0, "ε2": 17}, "interband_ε2": {"0.5 eV": 14, "0.75 eV": 20, "1 eV": 23, "1.25 eV": 19, "1.5 eV": 18, "2 eV": 17, "3 eV": 11, "5 eV": 6.7}, "colour_CIELAB": {"L*": 74, "a*": -3, "b*": 3, "C*": 4}, "sunlight_absorbed_by_an_opaque_piece_percent": 53, "daylight_through_a_10_nm_film_percent": 26, "width_of_hyperbolic_range_eV": 0.0, "absorption_of_a_small_sphere_in_water_um2_per_um3": {"400 to 700 nm": 15, "700 to 1350 nm": 5.4}, "mean_interband_ε2_from_800_to_2500_nm": 20}, "ground_state": {"method": "r²SCAN", "program": "dft", "energy_above_hull_meV_per_atom": 47, "magnetic_order": "none"}, "notes_on_the_results": {"notes": ["The mean ε₁ first rises through zero at 0.45 eV, but with an ε₂ of 18 that is too damped to count as a plasmon. The lowest zero that is sharp, or has little loss, is the plasmon at 15.09 eV.", "Up to 8 eV, the mean ε₂ of the transitions between bands has local peaks of 23 at 1.0 eV, 18 at 2.2 eV and 9.8 at 5.7 eV. It is already over 1 at 0.3 eV, the lowest energy that is looked at, so no onset is given. A clear window, in which it stays under 1 just above the plasmon, is looked for only where the plasmon lies under 5 eV.", "Between 0.5 and 5 eV, a small sphere of it in water absorbs with its most prominent peak at 4.84 eV, where its cross-section for each volume is 58 μm² per μm³ and ε is −0.82 + 6.7i for the polarisation that absorbs most. The sphere's plasmon needs ε₁ near −3.5 and a small ε₂.", "From 1.08 eV to 1.40 eV, ε₁ is negative for one polarisation and positive for another, and that is the widest of several such stretches. But to count as hyperbolic it has to be larger in size than ε₂ in both, and no such range is 0.05 eV wide. Within that stretch it comes nearest at 1.24 eV, where ε is 15 + 19i across c and −2.1 + 21i along c."]}, "run_times": {"this_property": ["r²SCAN single point with independent-particle optics (6 atoms, 648 k-points, 105 bands, k·p interpolation between the k-points): 60 s on 4 vCPUs (AMD EPYC)."]}}